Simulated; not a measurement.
{"formula": "KNaB12H12", "space_group": "P1", "property": "electric field gradients and quadrupole couplings", "method": {"name": "r²SCAN", "program": "dft", "known_error": "In our tests on 74 crystals, 83 quadrupole couplings of various elements lay typically 10% from the measured ones, and within 25% four times in five, though small ones can be far off."}, "notes": ["The gradients are for atoms at rest. Vzz is the tensor's principal value of largest size. A coupling is the size of eQVzz/h, for the isotope's tabulated quadrupole moment Q (Stone, IAEA, INDC(NDS)-0833, 2021). A site's number counts its element's sites in the structure's order.", "Our tests had no ²H.", "The remaining notes are on the crystal's structure and ground state.", "The gap in r²SCAN is typically 20 to 30% too narrow, by our tests."], "caution": "The crystal's structure or ground state is in some doubt; see the notes after the results.", "structure": {"cell": {"a": 7.023, "b": 7.057, "c": 11.754, "alpha": 88.26, "beta": 87.23, "gamma": 64.14}, "sites": [["K", "1a", 0.012, 0.0078, -0.0119], ["K", "1a", -0.1105, 0.8923, 0.4697], ["Na", "1a", 0.2668, 0.2159, 0.6867], ["Na", "1a", 0.5696, 0.5852, 0.1997], ["B", "1a", 0.0279, 0.4014, 0.2831], ["B", "1a", 0.0887, 0.1393, 0.2457], ["B", "1a", 0.1642, 0.2993, 0.1514], ["B", "1a", 0.1197, 0.1988, 0.3871], ["B", "1a", 0.2417, 0.4562, 0.2351], ["B", "1a", 0.2149, 0.3941, 0.3809], ["B", "1a", 0.4251, 0.7616, 0.6997], ["B", "1a", 0.3419, 0.0319, 0.1757], ["B", "1a", 0.4198, 0.6091, 0.8224], ["B", "1a", 0.3148, 0.9691, 0.3214], ["B", "1a", 0.4383, 0.2267, 0.1688], ["B", "1a", 0.4911, 0.8204, 0.8343], ["B", "1a", 0.528, 0.4846, 0.6893], ["B", "1a", 0.3913, 0.1273, 0.4045], ["B", "1a", 0.4676, 0.286, 0.3111], ["B", "1a", 0.6645, 0.6188, 0.6192], ["B", "1a", 0.6419, 0.8255, 0.7098], ["B", "1a", 0.5301, 0.0237, 0.2734], ["B", "1a", 0.6352, 0.5782, 0.9066], ["B", "1a", 0.6572, 0.3708, 0.8175], ["B", "1a", 0.7708, 0.7129, 0.8378], ["B", "1a", 0.807, 0.3775, 0.6927], ["B", "1a", 0.8774, 0.5892, 0.7048], ["B", "1a", 0.8735, 0.4362, 0.8263], ["H", "1a", -0.0458, 0.0867, 0.2231], ["H", "1a", 0.0836, 0.361, 0.0621], ["H", "1a", 0.0363, 0.3229, 0.8696], ["H", "1a", 0.0064, 0.1948, 0.4647], ["H", "1a", 0.2651, 0.8772, 0.6543], ["H", "1a", 0.2123, 0.6301, 0.2042], ["H", "1a", 0.2586, 0.6148, 0.8637], ["H", "1a", 0.1761, 0.5169, 0.4559], ["H", "1a", 0.3818, 0.9806, 0.8835], ["H", "1a", 0.445, 0.4058, 0.633], ["H", "1a", 0.388, 0.9042, 0.1017], ["H", "1a", 0.3409, 0.7971, 0.3534], ["H", "1a", 0.5509, 0.2367, 0.0913], ["H", "1a", 0.6745, 0.6324, 0.5178], ["H", "1a", 0.639, 0.9874, 0.6734], ["H", "1a", 0.4691, 0.0676, 0.4946], ["H", "1a", 0.6616, 0.2097, 0.855], ["H", "1a", 0.6283, 0.5607, 0.0081], ["H", "1a", 0.6027, 0.335, 0.3373], ["H", "1a", 0.7084, 0.8897, 0.268], ["H", "1a", 0.857, 0.7921, 0.8903], ["H", "1a", 0.9199, 0.218, 0.6447], ["H", "1a", 0.8519, 0.5382, 0.2908], ["H", "1a", 1.0393, 0.5847, 0.6642]], "relaxed_in": "r²SCAN", "starting_structure": "a calculated one from the Open Quantum Materials Database"}, "values": {"sites": {"K1": {"Vzz_1e21_V_per_m2": -0.95, "asymmetry": 0.25, "isotope": "39K", "quadrupole_coupling_size_MHz": 1.38, "highest_NQR_line_MHz": 0.699}, "K2": {"Vzz_1e21_V_per_m2": 0.85, "asymmetry": 0.46, "isotope": "39K", "quadrupole_coupling_size_MHz": 1.23, "highest_NQR_line_MHz": 0.639}, "Na1": {"Vzz_1e21_V_per_m2": 0.81, "asymmetry": 0.51, "isotope": "23Na", "quadrupole_coupling_size_MHz": 2.03, "highest_NQR_line_MHz": 1.06}, "Na2": {"Vzz_1e21_V_per_m2": 0.37, "asymmetry": 0.77, "isotope": "23Na", "quadrupole_coupling_size_MHz": 0.933, "highest_NQR_line_MHz": 0.51}, "B1": {"Vzz_1e21_V_per_m2": -0.61, "asymmetry": 0.13, "Vzz_axis": "towards a neighbouring H", "isotope": "11B", "quadrupole_coupling_size_MHz": 0.6, "highest_NQR_line_MHz": 0.301}, "B2": {"Vzz_1e21_V_per_m2": -0.72, "asymmetry": 0.06, "Vzz_axis": "towards a neighbouring H", "isotope": "11B", "quadrupole_coupling_size_MHz": 0.704, "highest_NQR_line_MHz": 0.352}, "B3": {"Vzz_1e21_V_per_m2": -0.93, "asymmetry": 0.02, "Vzz_axis": "towards a neighbouring H", "isotope": "11B", "quadrupole_coupling_size_MHz": 0.908, "highest_NQR_line_MHz": 0.454}, "B4": {"Vzz_1e21_V_per_m2": -0.84, "asymmetry": 0.05, "Vzz_axis": "towards a neighbouring H", "isotope": "11B", "quadrupole_coupling_size_MHz": 0.826, "highest_NQR_line_MHz": 0.413}, "B5": {"Vzz_1e21_V_per_m2": -0.67, "asymmetry": 0.06, "Vzz_axis": "towards a neighbouring H", "isotope": "11B", "quadrupole_coupling_size_MHz": 0.654, "highest_NQR_line_MHz": 0.327}, "B6": {"Vzz_1e21_V_per_m2": -0.75, "asymmetry": 0.08, "Vzz_axis": "towards a neighbouring H", "isotope": "11B", "quadrupole_coupling_size_MHz": 0.733, "highest_NQR_line_MHz": 0.367}, "B7": {"Vzz_1e21_V_per_m2": -0.64, "asymmetry": 0.03, "Vzz_axis": "towards a neighbouring H", "isotope": "11B", "quadrupole_coupling_size_MHz": 0.626, "highest_NQR_line_MHz": 0.313}, "B8": {"Vzz_1e21_V_per_m2": -0.59, "asymmetry": 0.06, "Vzz_axis": "towards a neighbouring H", "isotope": "11B", "quadrupole_coupling_size_MHz": 0.576, "highest_NQR_line_MHz": 0.288}, "B9": {"Vzz_1e21_V_per_m2": -0.88, "asymmetry": 0.03, "Vzz_axis": "towards a neighbouring H", "isotope": "11B", "quadrupole_coupling_size_MHz": 0.867, "highest_NQR_line_MHz": 0.433}, "B10": {"Vzz_1e21_V_per_m2": -0.74, "asymmetry": 0.08, "Vzz_axis": "towards a neighbouring H", "isotope": "11B", "quadrupole_coupling_size_MHz": 0.727, "highest_NQR_line_MHz": 0.364}, "B11": {"Vzz_1e21_V_per_m2": -0.8, "asymmetry": 0.1, "Vzz_axis": "towards a neighbouring H", "isotope": "11B", "quadrupole_coupling_size_MHz": 0.787, "highest_NQR_line_MHz": 0.394}, "B12": {"Vzz_1e21_V_per_m2": -0.64, "asymmetry": 0.2, "Vzz_axis": "towards a neighbouring H", "isotope": "11B", "quadrupole_coupling_size_MHz": 0.631, "highest_NQR_line_MHz": 0.318}, "B13": {"Vzz_1e21_V_per_m2": -0.65, "asymmetry": 0.03, "Vzz_axis": "towards a neighbouring H", "isotope": "11B", "quadrupole_coupling_size_MHz": 0.641, "highest_NQR_line_MHz": 0.321}, "B14": {"Vzz_1e21_V_per_m2": -0.69, "asymmetry": 0.1, "Vzz_axis": "towards a neighbouring H", "isotope": "11B", "quadrupole_coupling_size_MHz": 0.675, "highest_NQR_line_MHz": 0.338}, "B15": {"Vzz_1e21_V_per_m2": -0.69, "asymmetry": 0.18, "Vzz_axis": "towards a neighbouring H", "isotope": "11B", "quadrupole_coupling_size_MHz": 0.682, "highest_NQR_line_MHz": 0.343}, "B16": {"Vzz_1e21_V_per_m2": -0.89, "asymmetry": 0.07, "Vzz_axis": "towards a neighbouring H", "isotope": "11B", "quadrupole_coupling_size_MHz": 0.87, "highest_NQR_line_MHz": 0.436}, "B17": {"Vzz_1e21_V_per_m2": -0.59, "asymmetry": 0.14, "Vzz_axis": "towards a neighbouring H", "isotope": "11B", "quadrupole_coupling_size_MHz": 0.582, "highest_NQR_line_MHz": 0.292}, "B18": {"Vzz_1e21_V_per_m2": -0.74, "asymmetry": 0.13, "Vzz_axis": "towards a neighbouring H", "isotope": "11B", "quadrupole_coupling_size_MHz": 0.73, "highest_NQR_line_MHz": 0.366}, "B19": {"Vzz_1e21_V_per_m2": -0.53, "asymmetry": 0.35, "Vzz_axis": "towards a neighbouring H", "isotope": "11B", "quadrupole_coupling_size_MHz": 0.517, "highest_NQR_line_MHz": 0.264}, "B20": {"Vzz_1e21_V_per_m2": -0.83, "asymmetry": 0.09, "Vzz_axis": "towards a neighbouring H", "isotope": "11B", "quadrupole_coupling_size_MHz": 0.817, "highest_NQR_line_MHz": 0.409}, "B21": {"Vzz_1e21_V_per_m2": -0.74, "asymmetry": 0.03, "Vzz_axis": "towards a neighbouring H", "isotope": "11B", "quadrupole_coupling_size_MHz": 0.723, "highest_NQR_line_MHz": 0.362}, "B22": {"Vzz_1e21_V_per_m2": -0.69, "asymmetry": 0.07, "Vzz_axis": "towards a neighbouring H", "isotope": "11B", "quadrupole_coupling_size_MHz": 0.672, "highest_NQR_line_MHz": 0.337}, "B23": {"Vzz_1e21_V_per_m2": -0.66, "asymmetry": 0.14, "Vzz_axis": "towards a neighbouring H", "isotope": "11B", "quadrupole_coupling_size_MHz": 0.649, "highest_NQR_line_MHz": 0.325}, "B24": {"Vzz_1e21_V_per_m2": -0.57, "asymmetry": 0.19, "Vzz_axis": "towards a neighbouring H", "isotope": "11B", "quadrupole_coupling_size_MHz": 0.555, "highest_NQR_line_MHz": 0.279}, "H1": {"Vzz_1e21_V_per_m2": 1.95, "asymmetry": 0.04, "isotope": "2H", "quadrupole_coupling_size_MHz": 0.134, "highest_NQR_line_MHz": 0.102}, "H2": {"Vzz_1e21_V_per_m2": 1.98, "asymmetry": 0.03, "isotope": "2H", "quadrupole_coupling_size_MHz": 0.137, "highest_NQR_line_MHz": 0.103}, "H3": {"Vzz_1e21_V_per_m2": 1.95, "asymmetry": 0.06, "isotope": "2H", "quadrupole_coupling_size_MHz": 0.135, "highest_NQR_line_MHz": 0.103}, "H4": {"Vzz_1e21_V_per_m2": 2.05, "asymmetry": 0.04, "isotope": "2H", "quadrupole_coupling_size_MHz": 0.142, "highest_NQR_line_MHz": 0.108}, "H5": {"Vzz_1e21_V_per_m2": 1.95, "asymmetry": 0.07, "isotope": "2H", "quadrupole_coupling_size_MHz": 0.135, "highest_NQR_line_MHz": 0.104}, "H6": {"Vzz_1e21_V_per_m2": 1.95, "asymmetry": 0.06, "isotope": "2H", "quadrupole_coupling_size_MHz": 0.135, "highest_NQR_line_MHz": 0.103}, "H7": {"Vzz_1e21_V_per_m2": 1.98, "asymmetry": 0.04, "isotope": "2H", "quadrupole_coupling_size_MHz": 0.137, "highest_NQR_line_MHz": 0.104}, "H8": {"Vzz_1e21_V_per_m2": 2.09, "asymmetry": 0.05, "isotope": "2H", "quadrupole_coupling_size_MHz": 0.144, "highest_NQR_line_MHz": 0.11}, "H9": {"Vzz_1e21_V_per_m2": 1.95, "asymmetry": 0.03, "isotope": "2H", "quadrupole_coupling_size_MHz": 0.135, "highest_NQR_line_MHz": 0.102}, "H10": {"Vzz_1e21_V_per_m2": 2.09, "asymmetry": 0.04, "isotope": "2H", "quadrupole_coupling_size_MHz": 0.144, "highest_NQR_line_MHz": 0.11}, "H11": {"Vzz_1e21_V_per_m2": 1.92, "asymmetry": 0.08, "isotope": "2H", "quadrupole_coupling_size_MHz": 0.133, "highest_NQR_line_MHz": 0.102}, "H12": {"Vzz_1e21_V_per_m2": 1.93, "asymmetry": 0.08, "isotope": "2H", "quadrupole_coupling_size_MHz": 0.134, "highest_NQR_line_MHz": 0.103}, "H13": {"Vzz_1e21_V_per_m2": 2.0, "asymmetry": 0.02, "isotope": "2H", "quadrupole_coupling_size_MHz": 0.138, "highest_NQR_line_MHz": 0.104}, "H14": {"Vzz_1e21_V_per_m2": 2.0, "asymmetry": 0.04, "isotope": "2H", "quadrupole_coupling_size_MHz": 0.138, "highest_NQR_line_MHz": 0.105}, "H15": {"Vzz_1e21_V_per_m2": 1.93, "asymmetry": 0.08, "isotope": "2H", "quadrupole_coupling_size_MHz": 0.133, "highest_NQR_line_MHz": 0.103}, "H16": {"Vzz_1e21_V_per_m2": 2.0, "asymmetry": 0.08, "isotope": "2H", "quadrupole_coupling_size_MHz": 0.138, "highest_NQR_line_MHz": 0.107}, "H17": {"Vzz_1e21_V_per_m2": 1.98, "asymmetry": 0.05, "isotope": "2H", "quadrupole_coupling_size_MHz": 0.137, "highest_NQR_line_MHz": 0.104}, "H18": {"Vzz_1e21_V_per_m2": 2.22, "asymmetry": 0.01, "isotope": "2H", "quadrupole_coupling_size_MHz": 0.153, "highest_NQR_line_MHz": 0.116}, "H19": {"Vzz_1e21_V_per_m2": 1.92, "asymmetry": 0.1, "isotope": "2H", "quadrupole_coupling_size_MHz": 0.133, "highest_NQR_line_MHz": 0.103}, "H20": {"Vzz_1e21_V_per_m2": 1.97, "asymmetry": 0.05, "isotope": "2H", "quadrupole_coupling_size_MHz": 0.136, "highest_NQR_line_MHz": 0.104}, "H21": {"Vzz_1e21_V_per_m2": 2.24, "asymmetry": 0.0, "isotope": "2H", "quadrupole_coupling_size_MHz": 0.155, "highest_NQR_line_MHz": 0.116}, "H22": {"Vzz_1e21_V_per_m2": 2.0, "asymmetry": 0.06, "isotope": "2H", "quadrupole_coupling_size_MHz": 0.138, "highest_NQR_line_MHz": 0.106}, "H23": {"Vzz_1e21_V_per_m2": 2.11, "asymmetry": 0.07, "isotope": "2H", "quadrupole_coupling_size_MHz": 0.146, "highest_NQR_line_MHz": 0.112}, "H24": {"Vzz_1e21_V_per_m2": 1.93, "asymmetry": 0.09, "isotope": "2H", "quadrupole_coupling_size_MHz": 0.133, "highest_NQR_line_MHz": 0.103}}}, "ground_state": {"method": "r²SCAN", "program": "dft", "energy_above_hull_meV_per_atom": 8, "magnetic_order": "none"}, "notes_on_the_results": {"notes": ["By Löwdin's projections, B16's p orbital along the axis of Vzz holds 0.96 electrons, and the two across it 0.73 each on average; B3's p orbital along the axis of Vzz holds 0.97 electrons, and the two across it 0.73 each on average; B9's p orbital along the axis of Vzz holds 0.97 electrons, and the two across it 0.74 each on average. These counts move charge from anions to cations, so they compare only between sites with like neighbours, and to about 0.03 electron. In our tests such counts followed large changes of a gradient, but not always those of about 10%.", "The remaining notes are on the crystal's structure and ground state.", "The crystal's relaxation moved far from the starting structure."]}, "run_times": {"this_property": ["r²SCAN single point with electric field gradients (52 atoms, 80 k-points): 32 s on 16 vCPUs (Intel Xeon).", "r²SCAN single point (52 atoms, 80 k-points): 56 s on 16 vCPUs (Intel Xeon).", "Together these used 23 vCPU-minutes."]}}